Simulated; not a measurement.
{"formula": "Fr2BeH4", "space_group": "Pnma", "property": "vacancy", "of": {"defect": "Fr vacancy", "site": ["Fr", "4c", 0.011, 0.25, 0.1803], "charge": 0}, "method": {"name": "r²SCAN supercell, relaxed in a fixed cell", "program": "dft", "known_error": "In 25 pure metals the vacancy's energy was 0.3 eV from the measured one on average and up to 1.1 eV off, and five vacancies other than O's in compounds with a gap were 0.2 to 1.1 eV too low; no alloy or metallic compound was checked, and of magnetic compounds only two oxides, whose O vacancies were 0.3 and 0.9 eV too high."}, "notes": ["It is in a supercell of 84 atoms that repeats every 10.6 Å.", "In the compound the chemical potential of Fr is at most its element's, and wherever it is lower, the vacancy costs less by as much.", "Only the neutral defect was calculated, though in a crystal with a gap a charged one may cost less.", "An element's sites are numbered in the order in which the structure lists them.", "The values leave out spin–orbit coupling.", "The remaining notes are on the crystal's structure and ground state.", "Rough estimates, from structures that learned potentials relaxed, put some other structures of this formula higher, and DFT didn't calculate them.", "Nearly all the compounds of Fr from which the hull is built are copies of like elements' compounds, so a missing competing phase is likelier than usual.", "The gap in r²SCAN is typically 20 to 30% too narrow, by our tests."], "values": {"formation_energy_with_its_atom_put_in_its_element_eV": 3.23, "the_same_with_no_atom_moved_eV": 4.31, "element_as": "bcc Fr (space group Im-3m; a calculated form, as the solid has never been made)", "change_of_net_moment_muB": 1.0}, "structure": {"cell": {"a": 8.561, "b": 6.206, "c": 10.882}, "sites": [["Fr", "4c", 0.011, 0.25, 0.1803], ["Fr", "4c", 0.3456, 0.25, 0.905], ["Be", "4c", 0.2502, 0.25, 0.5884], ["H", "4c", 0.1948, 0.25, 0.4603], ["H", "4c", 0.4213, 0.25, 0.5957], ["H", "8d", 0.1893, 0.0569, 0.6496]], "relaxed_in": "r²SCAN", "starting_structure": "a guess, made by putting other elements into another crystal's structure, with its cell estimated from like compounds, by learned potentials and a fit to DFT's volumes"}, "ground_state": {"method": "r²SCAN", "program": "dft", "energy_above_hull_meV_per_atom": 0, "magnetic_order": "none"}, "notes_on_the_results": {"notes": ["Of the sites that DFT relaxed, the cheapest is Fr1.", "Relaxing moves the nearest atoms: 9 H by between 0.75 Å inwards and 0.21 Å outwards; 1 Be by 0.09 Å outwards. The only distance that shortens by 0.4 Å or more, to under 3.6 Å, is H–H, from 2.44 to 0.89 Å.", "The crystal's gap in r²SCAN is 4.52 eV, and the vacancy leaves 1.0 electrons in it, about 1.2 eV above the valence band, and 1.0 empty states in it, about 3.0 eV above the valence band.", "A learned potential (PET-OMat) didn't learn Fr, so DFT started from the undistorted crystal. There was no general search for other minima, and one may be lower. 14 further starting structures for DFT had a new bond between two of the vacancy's anions, or one anion moved into the empty site. One of the first kind gave the lowest form. Also relaxed: Fr1 from a starting structure with bonded anions, 0.08 eV higher (its largest move is H's 0.94 Å, its shortest new contact is H–H at 0.90 Å and its highest filled level lies about 1.1 eV above the valence band); Fr2 from a starting structure with bonded anions, 0.13 eV higher (its largest move is H's 1.59 Å, its shortest new contact is H–H at 0.88 Å and its highest filled level lies about 1.3 eV above the valence band); Fr1 from the undistorted crystal, 0.19 eV higher (its largest move is H's 0.85 Å, its shortest new contact is H–H at 0.93 Å and its highest filled level lies about 1.0 eV above the valence band); Fr2 from a starting structure with bonded anions, 0.20 eV higher; Fr2 from the undistorted crystal, 0.21 eV higher; Fr2 from a starting structure with bonded anions, 0.29 eV higher; Fr1 from a starting structure with an anion in the empty site, 0.31 eV higher; Fr2 from a starting structure with an anion in the empty site, 0.44 eV higher."]}, "run_times": {"this_property": ["Choice of a supercell: 2 s on 16 vCPUs (Intel Xeon).", "r²SCAN relaxation in a fixed cell, 34 runs (4 k-points): from 92 s (84 atoms, 4 steps) to 37 min (83 atoms, spin-polarised, 31 steps) on 16 vCPUs, summing to 7.4 h.", "r²SCAN single point, 37 runs: from 67 s (84 atoms, 12 k-points) to 4.1 min (83 atoms, 12 k-points, spin-polarised) on 16 vCPUs (AMD EPYC), summing to 77 min.", "r²SCAN single point, 2 runs (28 atoms): 22 s (12 k-points) and 43 s (36 k-points) on 4 vCPUs (Intel Xeon).", "Together these used 138 vCPU-hours.", "Its runs, timed or not, include those on the perfect crystal, but not any shared ones behind its element's energy."]}}